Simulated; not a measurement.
{"formula": "Fe2Ir3", "space_group": "R-3m", "property": "magnetic ground state among collinear orders", "method": {"name": "r²SCAN", "program": "dft", "known_error": "On metals of V to Ni other than oxides and halides in our tests, it told rightly whether a magnet has a net moment or is an antiferromagnet in 82 of 96, made strong magnets' net moments 14% too large on average, and gave moments to 13 of 22 that have no magnetic order. Its competing phases and elements may have used one too. Put on one zero, their energies agreed within 0.13 meV per atom in nine of ten, but about one magnetic run in fifty ended in another state."}, "notes": ["The moments are spins alone, and a site's is that within a sphere whose radius is about 0.4 of its atom's shortest bond.", "A label such as Ir2 counts that element's sites, in the structure's order.", "The values with spin–orbit coupling rest on a further run, with no atom moved and the spins started along c. All the others leave it out.", "r²SCAN puts the magnetic metals Cr, Fe and Co too low in energy beside many of their compounds, so one that has been made can seem unstable, most of all where that element is among its competing phases.", "r²SCAN can give a metal moments that are too large, or that the real one lacks, and can choose the wrong order."], "caution": "Some of these results are doubtful; see the notes after them.", "values": {"magnetic_order": "antiferromagnetic", "kind_of_order_is_decided_in_this_method": true, "net_moment_μB_per_formula_unit": 0.0, "site_moments_μB": {"Fe": [3.08, -3.08], "Ir2": [0.21, -0.21]}, "with_spin_orbit": {"sizes_of_spin_moments_μB": {"Fe": 3.06, "Ir": {"from": 0.0, "to": 0.17}}}, "without_it_on_the_same_k_points": {"sizes_of_spin_moments_μB": {"Fe": 3.08, "Ir": {"from": 0.0, "to": 0.18}}}, "list_of_orders": [{"order": "the ground state's order (spins opposed in none of the Fe–Fe pairs at 2.70 Å, all at 4.54 Å and all at 6.46 Å)", "energy_meV_per_magnetic_atom": -58}, {"order": "spins opposed in none of the Fe–Fe pairs at 2.70 Å, all at 4.54 Å and none at 6.46 Å", "energy_meV_per_magnetic_atom": -55}, {"order": "parallel spins", "energy_meV_per_magnetic_atom": 0}, {"order": "spins opposed in 2/3 of the Fe–Fe pairs at 2.70 Å, 1/3 at 4.54 Å and all at 6.46 Å", "energy_meV_per_magnetic_atom": 1.6}]}, "structure": {"cell": {"a": 2.697, "c": 32.188}, "sites": [["Fe", "6c", 0, 0, 0.3991], ["Ir", "3a", 0, 0, 0], ["Ir", "6c", 0, 0, 0.2025]], "relaxed_in": "r²SCAN", "starting_structure": "a calculated one from the Alexandria database"}, "ground_state": {"method": "r²SCAN", "program": "dft", "energy_above_hull_meV_per_atom": 88}, "notes_on_the_results": {"notes": ["By their coarse meshes of k-points, the list's energies can be several meV off.", "Spins are parallel out to 2.70 Å, and opposed in all of the Fe–Fe pairs at 4.51 Å and in none at 4.67 Å. The spins form alternating (001) layers, 4.2 to 6.5 Å apart.", "This is the lowest state found from 12 collinear starts. The list's distances and energies, per Fe, are from rougher runs with fewer k-points, on the structure relaxed from parallel spins. With the two compared states relaxed and with the full k-points, this state lies 61 meV per Fe below parallel spins. The list leaves out further states, from +6.2 up."]}}